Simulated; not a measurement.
{"formula": "Y3Ir2Cu", "space_group": "Pnma", "property": "orbital make-up of the electronic states", "method": {"name": "r²SCAN, with Löwdin's projections of the states", "program": "our DFT code", "known_error": "In our tests on 61 crystals, our DFT code and VASP agreed within 0.05 eV on a centre and 1 point on a share nine times in ten, but another choice of orbitals often changes a share by 10 to 60% of itself, and typically moves a centre by 0.1 eV, or by 0.3 for an early metal's d and 0.7 for a metal's p."}, "notes": ["Our DFT code projects the states on free atoms' orbitals, made orthogonal by Löwdin's method, and our own script averages over energy, so counts and shares are approximate.", "A shell's centre is the mean energy of the middle 80% of its filled states, over all its element's atoms, and its marks are the means around their 10% and 90% points. Its count includes its share of the bonds, so a formally empty shell has one too.", "Energies are from the Fermi level, and states are counted down to −12 eV, or −17 for Y 4d. A shell may have gaps between its marks, so its centre is a mean and needn't be a level. Weight in a distant band can pull a mark far out, and the centre too.", "Densities of states are of both spins, and are converged to about 5%, except beside narrow peaks and in dips. Those at the Fermi level are averaged over about 0.1 eV, so beside a steep edge they take in its tail.", "The rest of the states lies in shells that aren't named, such as most elements' outer s, or in no orbital, as between the atoms. Most metals' empty p shells aren't projected on, so their neighbours' counts and shares take in part of that weight.", "The d shell of Y is wide enough to take in part of the neighbours' states, so its weight in the filled states and at the Fermi level can be too high.", "These states are calculated without spin–orbit coupling, which would split Ir 5d."], "structure": {"cell": {"a": 11.281, "b": 4.13, "c": 11.096}, "sites": [["Y", "4c", 0.0496, 0.25, 0.1222], ["Y", "4c", 0.2046, 0.25, 0.8141], ["Y", "4c", 0.3811, 0.25, 0.0652], ["Ir", "4c", 0.3143, 0.25, 0.501], ["Ir", "4c", 0.483, 0.25, 0.811], ["Cu", "4c", 0.129, 0.25, 0.3745]], "relaxed_in": "r²SCAN", "starting_structure": "a calculated one from the Alexandria database"}, "values": {"filled_shells": {"Y 4d": {"electrons_per_atom": 2.0, "centre_eV": -2.49, "lower_mark_eV": -4.4, "upper_mark_eV": -0.5}, "Ir 5d": {"electrons_per_atom": 8.2, "centre_eV": -2.48, "lower_mark_eV": -3.9, "upper_mark_eV": -1.4}, "Cu 3d": {"electrons_per_atom": 9.7, "centre_eV": -3.47, "lower_mark_eV": -4.3, "upper_mark_eV": -1.8}}, "states_at_the_fermi_level_per_eV_per_atom": 0.48, "mean_states_per_eV_per_atom_in_ranges_from_the_fermi_level": {"−1.5 to 0 eV": 0.5, "−0.3 to 0 eV": 0.38, "0 to 0.3 eV": 0.51, "0 to 1.5 eV": 0.83}, "shares_at_the_fermi_level_percent": {"Y 4d": 51, "Ir 5d": 18, "Cu 3d": 2, "the rest": 29}, "states_at_the_fermi_level_per_eV_per_atom_of_its_element": {"Y 4d": 0.48, "Ir 5d": 0.25, "Cu 3d": 0.063}}, "ground_state": {"method": "r²SCAN", "program": "our DFT code", "energy_above_hull_meV_per_atom": 25, "magnetic_order": "none"}, "notes_on_the_results": {"notes": ["Within 1.5 eV of the Fermi level the density of states, per eV and atom and averaged over about 0.1 eV, is highest (1.22) at the lower end of that range. Within 1.5 eV of the Fermi level it is lowest (0.26) at −1.25 eV."]}, "run_times": {"this_property": ["Our DFT code, r²SCAN single point with density of states (24 atoms, 144 k-points, 576-point k-mesh for the density of states): 91 s on 16 vCPUs (AMD EPYC)."]}}